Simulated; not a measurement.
{"formula": "WMo3Se2S6", "space_group": "P-6m2", "property": "refractive index and optical absorption", "method": {"name": "r²SCAN+rVV10 by independent particles, moved to HSE06's gap, without excitons, local fields, phonons or spin–orbit coupling", "program": "dft", "known_error": "In our tests on 54 crystals with direct gaps over 1.2 eV, it missed the refractive index measured below the gap by 3% on average, while Abbe numbers were about a quarter too high, and absorption near the edge was often only half the measured."}, "notes": ["Local fields would lower the index and the absorption most for light polarised perpendicular to its layers. In our tests on four layered semiconductors, that index less the one within the layers was 0.2 to 0.6 too high, so a large birefringence may be half the real one, and a small one many times too small or of the wrong sign. If p, d or f levels of W form a band edge, spin–orbit coupling mixes them, which can brighten a weak or forbidden transition, though not one that parity forbids, and can shrink the spread between polarisations.", "The onsets share the error of HSE06's gap. In our tests on 150 semiconductors to which it gave 1 to 4 eV, HSE06 missed the measured gap by 0.3 eV on average, and was up to about 1 eV too narrow in ionic ones."], "caution": "Some of these results are doubtful; see the notes after them.", "structure": {"cell": {"a": 3.203, "c": 25.239}, "sites": [["W", "1a", 0, 0, 0], ["Mo", "1b", 0, 0, 0.5], ["Mo", "2h", "1/3", "2/3", 0.2459], ["Se", "2h", "1/3", "2/3", 0.4329], ["S", "2g", 0, 0, 0.1846], ["S", "2g", 0, 0, 0.3072], ["S", "2h", "1/3", "2/3", 0.0615]], "relaxed_in": "r²SCAN+rVV10", "starting_structure": "a calculated one from the Alexandria database"}, "values": {"refractive_index_at_long_wavelengths": 3.48, "electronic_permittivity": 12.2, "refractive_index_at_589_nm": 4.41, "refractive_index_at_589_nm_by_polarisation": {"across c": 4.99, "along c": 3.24}, "birefringence_at_long_wavelengths": 0.775, "birefringence_at_589_nm": 1.754, "abbe_number": null, "onset_of_direct_absorption_at_1_per_μm_eV": 1.97, "onset_above_band_gap_eV": 0.8, "onset_of_direct_absorption_at_10_per_μm_eV": 2.16, "direct_absorption_at_589_nm_per_μm": 7.3, "efficiency_of_an_ideal_solar_cell_0.5_μm_thick_by_direct_absorption_percent": 13.6}, "ground_state": {"method": "r²SCAN+rVV10", "program": "dft", "energy_above_hull_meV_per_atom": 10, "magnetic_order": "none"}, "notes_on_the_results": {"notes": ["Every transition is moved up by 0.28 eV, which makes the least direct gap 1.26 eV, as in HSE06. The band gap in HSE06 is 1.17 eV, and without phonons nothing is absorbed between the two.", "The transition across r²SCAN+rVV10's least direct gap, at K, is weak: its Kane energy 2|p|²/m is 0.02 eV, as a mean over polarisations (0.02 across c and 0.00 along c). That is summed over the 2 transitions within about 0.03 eV of the lowest. The first transition at that point whose mean Kane energy is 1 eV or more lies 0.73 eV higher.", "Direct absorption that is under 1 per μm, but can still matter in a thick piece, begins at the least direct gap of 1.26 eV.", "Some polarisation reaches 1 per μm at 1.96 eV, and at 2.46 eV all of them do, a spread of 0.50 eV. By axis, it is first reached at 1.96 eV across c and 2.46 eV along c.", "Up to 8 eV, the mean ε₂, smoothed, has peaks of 18 at 3.2 eV and 13 at 5.2 eV.", "Light of 589 nm lies above the direct gap, so the index there is the real part of a complex one, which we haven't tested and which can change fast with the wavelength. The mean index rises by 0.5103 from 656 to 486 nm, for an Abbe number of 6.7, which doesn't count, since the crystal absorbs at or near those wavelengths.", "The mean indices, the absorption, its onsets and the efficiency are from n and k averaged over the three principal polarisations, whose permittivities are the eigenvalues of the complex tensor. The electronic permittivity is the mean of those eigenvalues in the static limit, and so needn't be the mean index squared. At 589 nm the three polarisations have indices of 3.24, 4.99 and 4.99, and coefficients 4πk/λ of 0.12, 11 and 11 per μm. Where the polarisations differ much, a real film or powder can be far from their mean, depending on its grains' size and orientation.", "Sunlight (AM1.5G) offers 41.7 mA/cm² above the band gap of 1.17 eV, of which a film 500 nm thick on a mirror, with no reflection at its front, absorbs 17.3 by direct transitions. With only the radiative loss of a perfect absorber with that gap, a film's efficiency would be 13.6%.", "Spin–orbit coupling, which is left out, narrows the least direct gap by 0.14 eV, and may move the onsets by as much.", "The remaining notes are on the crystal's structure and ground state.", "The crystal's relaxation began in space group P3m1 with 12 atoms in the primitive cell, and ended within 0.03 Å of the higher symmetry of space group P-6m2.", "At its size, the gap in r²SCAN+rVV10 is typically 20 to 40% too narrow, by our tests, and can be under half the real one."]}, "run_times": {"this_property": ["HSE06 single point with band energies (12 atoms, 162 k-points, bands at 2 k-points): 99 s on 16 vCPUs (AMD EPYC).", "HSE06 single point (12 atoms, 162 k-points): 1.9 min on 16 vCPUs (AMD EPYC).", "r²SCAN+rVV10 single point with independent-particle optics, 2 runs (12 atoms, 242 k-points): 48 s (1 k-point for the optics, 37 empty bands) and 13 min (65 empty bands) on 4 vCPUs (AMD EPYC).", "Together these used 1.9 vCPU-hours."]}}